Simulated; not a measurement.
{"film": "amorphous Ga₂O₃", "defect": "an oxygen vacancy", "method": "Plane-wave PAW DFT in VASP 6.6.1, with the potentials In_d, Ga_d_GW, Zn, O and H, at 450 eV, in a periodic amorphous cell of about 72 metal atoms, made self-consistent at the one k-point (¼, ¼, ¼). Each run begins with a rough one in PBEsol, which in a charged cell gives a BRMIX warning, as it starts from neutral atoms. Every run is a single point at a structure that r²SCAN relaxed in our DFT code, in a cell that a learned potential had quenched. A defect's structure is a minimum from a search about one site. It needn't be the lowest there, nor its charge the stable one. The cell has one defect for about 100 O, and a uniform background cancels any charge. Its O are matched to the perfect film's by the least movement, which also names any vacant site, and a distance from the defect is from the nearest of that site and its H. r²SCAN and LAK are meta-GGAs, and HSE06 is a screened hybrid. A shift is a core electron's binding energy, as XPS sees it, less its element's mean in the perfect cell. An initial-state shift has no hole, and is that of the depth of r²SCAN's 1s level, for the metals too. A shift with the hole comes from the cost in total energy of taking an electron from one atom's O 1s, In 3d, Ga 2p or Zn 2p shell and out of the cell, while the valence electrons relax, without spin, and the atoms and the other core electrons are held. That cost less the 1s level's depth is set against its mean over eight O, or two atoms of that metal, drawn at random from the perfect cell, and the difference is added to the initial-state shift. A defect's cell is aligned with the perfect one on the levels of the half of the atoms that lie furthest from the defect. The atoms described are any hydroxyl's O, the nearest metal to any H on metal and, where electrons are trapped, the nearby metal or pair of metals whose spheres gain most s electrons in r²SCAN. Beside an H, those must also match the metals that hold the electrons in our DFT code. If that leaves no O or no metal, the most changed one is added, which is that within 4 Å whose 1s level the defect moves most, up or down. In, Ga and Zn count as bonded to O within 2.65, 2.35 and 2.5 Å, and to H within 2.45, 2.2 and 2.25, and H to O within 1.3.", "film's_making": "The film is modelled by 8 cubic, periodic and stoichiometric cells of 180 atoms, with no surface and no hydrogen of their own. A learned potential cooled each from a melt, at 10 K/ps from 1,900 to 700 K, at no pressure. r²SCAN relaxed the cells to zero pressure, though a cube keeps a shear stress of about 1 GPa, and aged them: it put a vacancy (neutral, and +2) or a proton at each O, or a hydride beside each metal atom, relaxed, undid that and relaxed again, and kept any form that was over 0.04 eV lower with no O–O or metal–metal bond. A wider search can still find lower ones. A sputtered or ALD film isn't made so, and its structure may differ.", "known_errors": "An initial-state shift can have the wrong sign beside a defect: in our first 450 or so defects, r²SCAN's hole added 0.4 to 1.0 eV at a hydroxyl, and took 0.3 to 1.0 eV from a metal with trapped electrons, 0.2 ± 0.1 from a hydride's metal and 0.1 ± 0.2 from an O beside a vacancy. Beside a charged defect that was alone, with no free carriers, the shifts would be roughly 0.2 eV higher for each positive charge and lower for each negative one, which can be 100% of them, and that isn't added. The few drawn atoms leave the zero of the shifts with a hole unsure by about 0.04 eV, or 8% of a shift of 0.5 eV. In five defects' cells, a cutoff of 600 eV or four k-points moved r²SCAN's shifts by at most 0.01 eV, or 2% of their mean size. Between gases, such shifts were within about 5% of those of PySCF with all electrons, though each metal had only two or three gases. No larger cell was tried, and no second code has repeated a film.", "lab_check": "Against hydroxyls' measured O 1s shifts in eight crystalline hydroxides and oxyhydroxides, r²SCAN's were 14% (0.16 eV) off on average, mostly too small, which passes our bar of 25%. LAK's and HSE06's were 12% off. In amorphous InGaZnO₄, ZnGa₂O₄ and ZnAl₂O₄, seven separations of O 1s from a metal's line, less the same in that metal's own oxide, were 92% (0.23 eV) off in r²SCAN, which misses that bar, though the sources themselves scatter by 0.1 to 0.3 eV. The shifts of metal–metal bonds in GaSe and InSe had the right sign and were 33% too small, but are too few for a test. No shift at a vacancy or a hydride was checked.", "series": "XPS shifts: oxygen vacancies in amorphous Ga₂O₃", "cell": {"name": "cell 8, site 83", "atoms_with_no_defect": "Ga72 O108", "side_Å": 12.96, "film's_density_g/cm³": 5.26}, "charge": "+2", "metals_about_the_vacant_site_in_the_perfect_film": "Ga3", "atoms_within_4_Å_of_the_defect_or_described_below,_by_their_numbers_in_this_cell,_xyz_in_Å": "the vacant site: 0.00 0.00 0.00; Ga 59: -1.12 -1.64 1.02; O 159: -0.27 -0.43 2.18; Ga 10: 0.80 1.21 2.01; Ga 55: 1.14 0.32 -2.20; O 100: -0.45 2.26 0.97; O 81: 0.17 -2.57 0.09; O 148: 2.15 -1.02 -1.34; O 162: 2.41 0.85 1.05; O 142: -0.52 -0.40 -2.75; O 146: -2.68 -0.87 0.38; Ga 23: 2.02 -2.25 0.04; O 173: 0.31 1.95 -2.40; Ga 4: -2.18 2.78 0.54; O 93: -2.75 1.26 -1.92; Ga 19: -3.40 -0.31 -1.32; Ga 67: -1.35 1.44 -3.17; O 161: 2.75 1.81 -1.81; O 129: 3.02 -1.99 1.54; Ga 62: -1.23 -2.03 -3.17", "atoms": [{"line": "O 1s of atom 100", "is": "the most changed O within 4 Å", "neighbours_(and_how_many_O_each_metal_has)": "Ga at 1.85 Å (4 O), Ga at 1.94 Å (5 O), Ga at 2.05 Å (5 O)", "from_the_defect_Å": 2.5, "in_the_perfect_film": "Ga at 1.87 Å (5 O), Ga at 1.90 Å (4 O), Ga at 1.93 Å (5 O)", "moved_from_there_Å": 0.54, "initial-state_shift_in_r²SCAN_eV": -0.53, "of_which_the_change_from_the_perfect_film_eV": -0.7, "shift_with_the_hole_eV": {"r²SCAN": -0.65, "LAK": -0.62, "HSE06": -0.66}}, {"line": "Ga 2p of atom 59", "is": "the most changed metal within 4 Å", "neighbours": "O at 1.85, 1.85, 1.87 and 1.88 Å; nearest metal Ga at 2.85 Å", "from_the_defect_Å": 2.23, "in_the_perfect_film": "O at 1.86, 1.87, 1.89, 1.95 and 2.05 Å; nearest metal Ga at 2.89 Å", "moved_from_there_Å": 0.3, "initial-state_shift_in_r²SCAN_eV": 0.66, "of_which_the_change_from_the_perfect_film_eV": 0.58, "shift_with_the_hole_eV": {"r²SCAN": 0.66, "LAK": 0.65, "HSE06": 0.71}}], "other_atoms_within_4_Å": {"columns": "the atom (and its neighbours), its distance from the defect in Å, its initial-state shift in r²SCAN, and the change in that from the perfect film, in eV", "rows": ["O 159 (Ga3) 2.23 0.81 0.68", "Ga 10 (5 O) 2.48 0.01 -0.10", "Ga 55 (5 O, was 4 O) 2.50 0.28 0.40", "O 81 (Ga3) 2.58 0.57 0.30", "O 148 (Ga3) 2.73 0.45 -0.02", "O 162 (Ga3) 2.76 -0.29 -0.05", "O 142 (Ga3) 2.83 -0.08 0.07", "O 146 (Ga3) 2.84 0.77 0.12", "Ga 23 (4 O) 3.02 0.06 0.04", "O 173 (Ga3) 3.10 -0.06 0.07", "Ga 4 (4 O) 3.57 -0.14 -0.30", "O 93 (Ga3) 3.58 -0.44 -0.07", "Ga 19 (4 O) 3.66 0.27 -0.04", "Ga 67 (5 O) 3.74 -0.53 -0.19", "O 161 (Ga4, was Ga3) 3.75 0.50 0.23", "O 129 (Ga3) 3.93 0.02 -0.07", "Ga 62 (4 O) 3.96 0.04 -0.08"]}, "initial-state_shifts_in_r²SCAN_of_the_cell's_107_O": {"mean_change_from_the_perfect_film_of_the_11_within_4_Å_eV": 0.05, "greatest_eV": {"here": 0.95, "at_the_same_sites_in_the_perfect_film": 0.71}, "number_over_+0.8_eV": {"here": 3, "at_the_same_sites_in_the_perfect_film": 0}}, "rough_addition_to_the_shifts_beside_the_defect_if_it_were_alone,_with_no_background_or_free_carriers,_as_a_point_charge_in_the_film's_calculated_static_permittivity_eV": 0.47, "mean_seconds_for_one_hole_on_16_vCPUs,_with_the_last_two_starting_from_r²SCAN's_orbitals": {"the start in PBEsol": 304, "r²SCAN": 416, "LAK": 432, "HSE06": 3072}, "run_times": ["r²SCAN ground state, with core levels and field gradients, in VASP, 2 runs (179 to 180 atoms): 687 to 736 s each on 16 vCPUs (AMD EPYC, Intel Xeon).", "single points with a core hole in r²SCAN, then LAK, then HSE06, in VASP, 2 runs (179 atoms): 3,528 to 4,924 s each on 16 vCPUs (AMD EPYC).", "LAK ground state, with core levels and field gradients, in VASP (179 atoms): 471 s on 16 vCPUs (AMD EPYC).", "HSE06 ground state, with core levels and field gradients, in VASP (179 atoms): 2,430 s on 16 vCPUs (AMD EPYC)."]}